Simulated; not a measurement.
{"formula": "MgZnSeS", "space_group": "R3m", "property": "point defect", "of": {"defect": "Li on Mg's site"}, "method": {"name": "r²SCAN supercell at one k-point, searched from several starting structures in PBEsol, corrected for its size, and set against HSE06's band edges", "program": "VASP 6.6.1, with our DFT code for the band edges and the permittivity, and pydefect 0.10.1 for the correction", "known_error": "Twenty-four acceptors' levels were 0.26 eV from measured ones on average, and mostly too deep, and localised holes were up to 0.8 eV too deep; formation energies were 0.5 eV off for Schottky and Frenkel pairs, nearly all in halides, and a like calculation of neutral oxygen vacancies was 0.8 eV off."}, "notes": ["Charges from +1 to −1 were calculated, in a supercell of 48 atoms whose images lie 10.6 Å apart. There, at one mean-value k-point, away from Γ, VASP relaxed ten defect structures with PBEsol, and then, with r²SCAN, the best at each charge that the defect held. A relaxation stops, often at its first step in the second functional, once it is predicted to gain under 4 meV more in the first or 8 meV in the second, and that gain is counted. One that runs out of steps may have up to 50 meV left. The size correction (after Kumagai and Oba) uses a static permittivity of 7.6 to 7.9 by axis.", "The remaining notes are on the crystal's structure and ground state.", "The gap in r²SCAN is typically 20 to 30% too narrow, by our tests."], "caution": "Some of these results are doubtful; see the notes after them.", "values": {"host_band_gap_eV": 3.02, "stable_charges": [0, -1], "further_charges_may_be_stable": true, "transition_levels": [{"charges": "0/-1", "above_valence_band_eV": 0.57, "below_conduction_band_eV": 2.45, "kind": "hole localised at the defect"}], "formation_energy_with_fermi_level_at_valence_band_top_eV": {"0": 0.88, "-1": 1.45}, "formation_energy_with_fermi_level_in_mid_gap_eV": -0.06, "growth_for_these_energies": {"favours_the_defect": "most", "chemical_potentials_from_elements_at_0_K_eV": {"Li": -2.14, "Mg": -3.09}, "in_equilibrium_with": ["the phases into which the crystal would decompose, in its place", "elemental Se", "solid MgS from the Materials Project", "solid ZnSe from the Materials Project", "solid Li₂Se from the Materials Project", "solid ZnS from the Materials Project"]}, "unpaired_electrons": {"0": 1, "-1": 0}, "capture_of_a_carrier": {"charge_before": 0, "captures": "electron", "zero_phonon_line_eV": 2.45, "relaxation_energy_eV": 0.67, "mean_phonon_energy_meV": 24, "huang_rhys_factor": 28.5, "classical_barrier_to_nonradiative_capture_eV": 1.18, "emission_peak_if_radiative_eV": 1.78, "emission_width_at_300_K_eV": 0.45}}, "structure": {"cell": {"a": 4.011, "c": 19.619}, "sites": [["Mg", "3a", 0, 0, 0], ["Zn", "3a", 0, 0, 0.4923], ["Se", "3a", 0, 0, 0.8683], ["S", "3a", 0, 0, 0.3731]], "relaxed_in": "r²SCAN", "starting_structure": "a calculated one from the Alexandria database"}, "ground_state": {"method": "r²SCAN", "program": "our DFT code", "energy_above_hull_meV_per_atom": 26, "magnetic_order": "none"}, "notes_on_the_results": {"notes": ["Aligned by the mean electrostatic potential, HSE06's valence-band top lies 0.36 eV below r²SCAN's, and its conduction-band bottom 0.13 eV above r²SCAN's, whose gap is 2.53 eV with the supercell's settings. Unless it is said below, a deep level stays put while those edges move, so its depth changes by that edge's shift.", "At the level (0/−1) the hole is localised on a single Se (one with 1 Li and 3 Zn neighbours). Its energy is taken from the orbital that it empties, in the distorted cell with that orbital filled, since r²SCAN would spread it out, and moves with the valence-band top from r²SCAN to HSE06. It isn't known whether the defect can turn positive, since no starting structure put a second hole into the first one's distortion.", "At a charge of −1, it has 3 S at 2.41 Å and 1 Se at 2.56 Å, where Mg had 3 S at 2.44 Å and 1 Se at 2.58 Å. At a charge of 0 the defect has the localised hole. 66% of its orbital is on one Se. The Se's 3 bonds to Zn, of 2.43 Å, lengthen by 0.07 Å, and its bond to Li, of 2.56 Å, lengthens by 0.68 Å. The Se moves 0.39 Å relative to those neighbours.", "These energies put the crystal 26 meV per atom above its competing phases of other formulas, which is within the functional's error, so it is taken as level with them, which narrows the chemical potentials' range or fixes them.", "At a charge of 0 the defect can capture an electron from the conduction-band bottom, which frees 2.45 eV. The atoms then move, by 3.8 amu^½ Å in mass-weighted distance, and give 0.67 eV to phonons, so the emission peaks at 1.78 eV. Of that relaxation, 0.15 eV is the correction for the cell's size, mostly for the ions' polarisation beyond it. The motion and its forces are only those within the cell. By the forces that set off that motion, the phonons' mean energy is 24 meV, and so the Huang–Rhys factor is 28. That makes the band 0.30 eV wide at half its height in the cold, and 0.45 eV at 300 K. The two states' parabolas cross 1.2 eV up, which is the classical barrier to capture without light. Any error in HSE06's gap passes into these energies. Stiff modes rule the phonons' mean energy, so the Huang–Rhys factor is a lower bound. In our tests in GaN, this method's emission peaks were 0.15 to 0.9 eV too low.", "With the Fermi level at the valence-band top, the formation energy is 1.93 eV at a charge of +1. By these runs that charge is never stable, and in a larger cell the defect may not keep it.", "With the Fermi level less than 1.57 eV below the conduction-band bottom its energy is below zero, so it would form until it had pushed the Fermi level back.", "Only the nearest neighbours are listed, so longer bonds may be left out. HSE06 often makes so wide a gap too narrow, by a few tenths of an eV or, in the widest, by over 2 eV, so levels may lie further from one edge or both than is given, and one just inside the true gap may be missed. The edges' error also passes into the formation energies of charged states, and of those with a shallow or localised carrier."]}, "run_times": {"this_property": ["Our DFT code, r²SCAN single point (4 atoms, 108 k-points): 4 s on 4 vCPUs (AMD EPYC).", "Our DFT code, HSE06 single point (4 atoms, 108 k-points): 11 s on 16 vCPUs (AMD EPYC).", "Our DFT code, r²SCAN single point with band energies (4 atoms, 196 k-points, bands at 4 k-points): 5 s on 4 vCPUs (AMD EPYC).", "Our DFT code, r²SCAN DFPT Γ-point phonons, permittivity and Born charges with their ground state (4 atoms, 196 k-points, further k-points of its own for the field's response): 27 s on 4 vCPUs (AMD EPYC).", "pydefect, finite-size charge corrections, 14 runs: 1 to 4 s each on 4 vCPUs (AMD EPYC), summing to 35 s.", "Its runs, timed or not, include those on the perfect crystal, and any on an element, but not those behind its hull of competing phases."]}}